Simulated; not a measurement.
{"formula": "Eu5O4(SeO3)2Cl3", "space_group": "C2/m", "property": "effective masses", "method": {"name": "r²SCAN without spin–orbit coupling or phonons, as the bare bands' conductivity masses, averaged over each edge's carriers at 300 K", "program": "The DFT code and BoltzTraP2 26.3.1", "known_error": "Our tests don't cover masses that fail their checks, or that are from a gap under 0.1 eV."}, "notes": ["Carrier masses, by BoltzTraP2 on the DFT code's bands in r²SCAN without spin–orbit coupling, whose gap is 0.07 eV. They are averaged over the carriers in all of a band edge's valleys at 300 K, with one relaxation time. The figures in these notes are only a guide, and aren't given as values.", "Values are capped at 50 mₑ. A heavier mass is only rough, and the interpolation's noise can make it far too light.", "The remaining notes are on the crystal's structure and ground state.", "r²SCAN puts Eu's filled 4f levels too high, which narrows the gap of a compound of divalent Eu or closes it, and its volume can be 5% too small. It also binds trivalent Eu too weakly, by about 0.6 eV for each Eu atom beyond its usual error, in our test against measurement.", "Beside the open 4f shell of trivalent Ce, Eu or Yb, the gap in r²SCAN usually opens at the 4f levels, and was 4 to 8 times too narrow in our tests on five oxides.", "r²SCAN can choose the wrong magnetic order, or give one to a crystal that really has none."], "caution": "Some of these results are doubtful; see the notes after them.", "values": {"electron_mass_mₑ": null, "hole_mass_mₑ": null}, "structure": {"cell": {"a": 12.551, "b": 5.446, "c": 9.918, "beta": 89.44}, "sites": [["Eu", "2a", 0, 0, 0], ["Eu", "4i", 0.291, 0, 0.8907], ["Eu", "4i", 0.3952, 0, 0.2414], ["Se", "4i", 0.0869, 0, 0.3119], ["Cl", "2d", 0, 0.5, 0.5], ["Cl", "4i", 0.1678, 0, 0.6442], ["O", "4i", 0.216, 0, 0.2699], ["O", "8j", 0.0501, 0.2387, 0.206], ["O", "8j", 0.1457, 0.2532, 0.9413]], "relaxed_in": "r²SCAN", "starting_structure": "a guess, made by putting other elements into another crystal's structure, and relaxing or resizing it with learned potentials"}, "ground_state": {"method": "r²SCAN", "program": "dft", "energy_above_hull_meV_per_atom": 0, "magnetic_order": "ferromagnetic", "kind_of_order_is_decided_in_this_method": false}, "notes_on_the_results": {"notes": ["Electrons, whose edge lies at Γ: 10.1 mₑ at 9° from a, 16.8 along b and 52 at 9° from the normal to the ab plane, with a harmonic mean of 16.8. Their density-of-states mass, that of one band with both spins which would hold as many carriers as all their valleys do, is 7.08 mₑ. At the edge's own wavevector, the next band of its spin lies 0.06 eV higher. Among the states within 0.1 eV of the edge, that vertical distance falls to zero. The other spin's edge lies about 3.79 eV higher.", "Holes, whose edge lies at Γ: 2.19 mₑ along b, 57 at 16° from [101] and over 300 at 3° from [10−1], with a harmonic mean of 6.28. Their density-of-states mass, that of one band with both spins which would hold as many carriers as all their valleys do, is 6.52 mₑ. At the edge's own wavevector, the next band of its spin lies 0.12 eV lower. Among the states within 0.1 eV of the edge, that vertical distance falls to about 0.03 eV. The other spin's edge lies about 0.81 eV lower.", "With a gap under 0.1 eV the masses are unsure, since a slight error in the levels could close it, or change a light mass greatly.", "The remaining notes are on the crystal's structure and ground state.", "Its Eu has a moment of about 6 μB, which marks it as trivalent, or nearly so. The real trivalent ion has no moment in its ground state, since its orbital moment, which is left out here, cancels its spin. r²SCAN also puts its one empty majority-spin 4f level at or just above the Fermi level, which closes any real gap or makes it far too narrow.", "The magnetic order is undecided, since the lowest states are too close to rank with confidence."]}, "run_times": {"this_property": ["r²SCAN single point with band energies, 7 runs (20 atoms, 320 k-points, spin-polarised): from 52 s (bands at 53 k-points) to 3.0 min (bands at 160 k-points) on 16 vCPUs, summing to 15 min.", "BoltzTraP2, band interpolation and Boltzmann transport (20 atoms, 10 bands, 294 irreducible k-points): 7 s on 4 vCPUs (AMD EPYC).", "Together these used 4.1 vCPU-hours."]}}